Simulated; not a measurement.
{"formula": "Pt3Bi2Sb", "space_group": "Cmcm", "property": "Bader charges", "method": {"name": "r²SCAN, with Bader's analysis of the density", "program": "our DFT code", "known_error": "In our tests on over 100 crystals, our DFT code's and VASP's mean charges of an element differed by 0.01 e in the median, and by about 0.3 e at most, in perchlorates, where our DFT code's match a calculation with all the electrons."}, "notes": ["A Bader charge is not an oxidation state: in a salt it's usually smaller, and in an alloy it also counts how the atoms share the space.", "Our own script averages the atoms' charges, and gives any maximum of the density on a bond between two like atoms of a non-metal or metalloid to those atoms.", "Electrons between the atoms, as in an electride, count as an atom's unless the density has a maximum there.", "The values leave out spin–orbit coupling."], "structure": {"cell": {"a": 12.968, "b": 7.449, "c": 5.534}, "sites": [["Pt", "4a", 0, 0, 0], ["Pt", "8e", 0.3477, 0, 0], ["Bi", "8g", 0.1711, 0.163, 0.25], ["Sb", "4c", 0, 0.6755, 0.25]], "relaxed_in": "r²SCAN", "starting_structure": "a calculated one from the Alexandria database"}, "values": {"mean_charges_e": {"Pt": -0.7, "Bi": 0.68, "Sb": 0.74}, "mean_basin_volumes_Å3": {"Pt": 22.0, "Bi": 23.5, "Sb": 20.7}}, "ground_state": {"method": "r²SCAN", "program": "our DFT code", "energy_above_hull_meV_per_atom": 0, "magnetic_order": "none"}, "run_times": {"this_property": ["Our DFT code, r²SCAN single point with Bader charges (12 atoms, 320 k-points): 41 s on 4 vCPUs (AMD EPYC)."]}}